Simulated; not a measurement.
{"formula": "Ti3Ni3Pt2", "space_group": "Pmmm", "property": "electric field gradients and quadrupole couplings", "method": {"name": "r²SCAN", "program": "our DFT code", "known_error": "These runs use our DFT code's usual PAW data, as the ground state did."}, "notes": ["The gradients are for atoms at rest. Vzz is the tensor's principal value of largest size. A coupling is the size of eQVzz/h, for the isotope's tabulated quadrupole moment Q (Stone, IAEA, INDC(NDS)-0833, 2021). A site's number counts its element's sites in the structure's order.", "Spin–orbit coupling is left out, which can move the gradients at and beside Pt. In our tests it moved some heavy elements' by next to nothing, and Bi's in Bi₂Se₃ by over half.", "We haven't compared a gradient at Pt with measurement, so the known error doesn't cover it.", "The gradients are those of the magnetic state, whose order, uneven filling of the orbitals or slight distortion can give a site a gradient or an asymmetry that the structure's symmetry forbids. Where it makes a site's atoms differ, the largest is given. An NQR line leaves out the hyperfine field of that order, which would split it.", "The remaining notes are on the crystal's structure and ground state.", "r²SCAN can give a metal moments that are too large, or that the real one lacks, and can choose the wrong order."], "caution": "Some of these results are doubtful; see the notes after them.", "values": {"sites": {"Ti1": {"Vzz_1e21_V_per_m2": -0.99, "asymmetry": 0.83, "isotope": "49Ti", "quadrupole_coupling_size_MHz": 5.89, "highest_NQR_line_MHz": 1.17}, "Ti2": {"Vzz_1e21_V_per_m2": 1.11, "asymmetry": 0.01, "isotope": "49Ti", "quadrupole_coupling_size_MHz": 6.6, "highest_NQR_line_MHz": 1.41}, "Ni1": {"Vzz_1e21_V_per_m2": 2.44, "asymmetry": 0.98, "isotope": "61Ni", "quadrupole_coupling_size_MHz": 9.58, "highest_NQR_line_MHz": 5.51}, "Ni2": {"Vzz_1e21_V_per_m2": -1.24, "asymmetry": 0.51, "isotope": "61Ni", "quadrupole_coupling_size_MHz": 4.87, "highest_NQR_line_MHz": 2.54}, "Ni3": {"Vzz_1e21_V_per_m2": 1.87, "asymmetry": 0.6, "isotope": "61Ni", "quadrupole_coupling_size_MHz": 7.34, "highest_NQR_line_MHz": 3.88}, "Pt": {"Vzz_1e21_V_per_m2": -7.68, "asymmetry": 0.27, "Vzz_axis": "along c"}}}, "structure": {"cell": {"a": 3.73, "b": 3.781, "c": 7.681}, "sites": [["Ti", "1a", 0, 0, 0], ["Ti", "2r", 0, 0.5, 0.2671], ["Ni", "1c", 0, 0, 0.5], ["Ni", "1f", 0.5, 0.5, 0], ["Ni", "1h", 0.5, 0.5, 0.5], ["Pt", "2s", 0.5, 0, 0.2583]], "relaxed_in": "r²SCAN", "starting_structure": "a calculated one from the Alexandria database"}, "ground_state": {"method": "r²SCAN", "program": "our DFT code", "energy_above_hull_meV_per_atom": 83, "magnetic_order": "ferromagnetic", "kind_of_order_is_decided_in_this_method": false}, "notes_on_the_results": {"notes": ["By Löwdin's projections in our DFT code, Pt's d orbitals hold 8.94 electrons, and dxy + dx²−y² − (dxz + dyz)/2 − dz² is −0.03, with z along the axis of Vzz. These counts move charge from anions to cations, so they compare only between sites with like neighbours, and to about 0.03 electron. A positive imbalance makes Vzz more positive, but uneven p orbitals, which aren't counted, often outweigh it.", "The gradient at Pt is what is left of large parts that cancel.", "The gradient at Ni1, Ni2 and Ni3 is less sure than the known error says. In our repeats of gradients over 0.3 × 10²¹ V/m² that passed our other checks, our DFT code's and VASP's sizes differed by over a quarter at 17 of 48 sites of Ni, against 4% of the sites of most other elements.", "At Ti1, Ti2, Ni1, Ni2 and Ni3, a coarser mesh of k-points may change the gradient by up to a quarter, or by 0.04 × 10²¹ V/m² where it is small.", "Where the asymmetry is near 1, Vzz's sign and axis say little.", "The remaining notes are on the crystal's structure and ground state.", "The magnetic order is undecided, since the lowest states are too close to rank with confidence."]}, "run_times": {"this_property": ["Our DFT code, r²SCAN single point with electric field gradients (8 atoms, 3,584 k-points, spin-polarised): 71 s on 16 vCPUs (Intel Xeon).", "Our DFT code, r²SCAN single point with electric field gradients on a coarser k-mesh as a check (8 atoms, 1,716 k-points, spin-polarised): 80 s on 16 vCPUs (Intel Xeon).", "Our DFT code, r²SCAN single point (8 atoms, 800 k-points, spin-polarised): 58 s on 16 vCPUs (Intel Xeon).", "Together these used 56 vCPU-minutes."]}}